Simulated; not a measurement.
{"formula": "Co(PO4)(OH)", "space_group": "P-1", "property": "relaxed structure and formation energy", "method": {"name": "r²SCAN+U (U = 2.3 eV on Co)", "program": "dft", "known_error": "On oxides and halides with a U in our tests, it missed measured formation enthalpies by 0.03 eV per atom and volumes by 1% on average. Its competing phases and elements may have used any of our builds. Put on one zero, their energies agreed within 0.13 meV per atom in nine of ten, but about one magnetic run in fifty ended in another state."}, "notes": ["The hull is built from a list of measured and predicted phases of these elements, in the same method. Most of those were relaxed by a learned potential and then loosely by DFT, which in a few left the potential's cell as it was.", "The energies of the metals with a U, and of O₂, F₂ and Cl₂, each have a shift that is fitted to measured formation enthalpies.", "A label such as Co1 counts that element's sites, in the structure's order.", "The formation energy is relative to Co's fitted energy, H₂ molecules, black P (measured enthalpies usually start from red P or else from white P, which lies higher) and O₂'s fitted energy.", "Its gap is called direct or indirect in the zone of the magnetic cell, which is twice as large as the crystal's primitive cell and folds its bands.", "In our tests on oxides, the gap in r²SCAN with a U missed measured ones by 0.5 eV on average, and was about as often too wide as too narrow.", "r²SCAN+U can choose the wrong magnetic order, or give one to a crystal that really has none."], "caution": "Some of these results are doubtful; see the notes after them.", "values": {"formation_energy_eV_per_atom": -1.554, "energy_above_hull_meV_per_atom": 127, "band_gap_eV": 0.98, "gap_is_direct": true, "least_direct_gap_eV": 0.98, "density_g_per_cm3": 3.72, "volume_Å3_per_atom": 9.53, "magnetic_order": "antiferromagnetic", "kind_of_order_is_decided_in_this_method": true, "net_moment_μB_per_formula_unit": 0.0, "dimensions_of_bonding": 3, "is_polar": false, "nearest_neighbours_Å": {"H–O": 0.99, "P–O": 1.52, "Co–O": 1.83}, "neighbours": {"Co1 and Co2": "6 O at 1.83 to 1.89 Å [CoO₆ octahedron, angles 85 to 95°]", "H": "1 O at 0.99 Å, facing 1 O at 1.75 Å (O–H···O 157°)", "P": "4 O at 1.52 to 1.56 Å", "O1, O3, O4 and O5": "1 P at 1.52 to 1.56 Å and 1 Co at 1.83 to 1.89 Å (P–O–Co 126 to 140°)", "O2": "1 H at 0.99 Å and 2 Co at 1.85 and 1.89 Å (Co–O–Co 132°)"}, "shortest_distances_of_other_pairs_Å": {"Co–Co": 3.42}, "lowest_mixture_of_other_formulas": [{"formula": "Co7(HPO4)4(PO4)2", "space_group": "P-1", "share_of_atoms": 0.512, "formation_energy_eV_per_atom": -1.964, "structure_is_from": "the Materials Project"}, {"formula": "Co2P2O7·2H2O", "space_group": "P2_1/c", "share_of_atoms": 0.212, "formation_energy_eV_per_atom": -1.783, "structure_is_from": "the Materials Project"}, {"formula": "CoH2P2O7", "space_group": "C2/c", "share_of_atoms": 0.15, "formation_energy_eV_per_atom": -1.972, "structure_is_by_analogy": true}, {"formula": "O2", "share_of_atoms": 0.125}], "energy_above_that_mixture_meV_per_atom": 127}, "structure": {"cell": {"a": 5.043, "b": 5.053, "c": 6.849, "alpha": 106.26, "beta": 107.28, "gamma": 101.13}, "sites": [["Co", "1a", 0, 0, 0], ["Co", "1b", 0, 0, 0.5], ["H", "2i", 0.3181, 0.9455, 0.3072], ["P", "2i", 0.3169, 0.6724, 0.758], ["O", "2i", 0.0824, 0.6753, 0.8581], ["O", "2i", 0.1061, 0.9132, 0.252], ["O", "2i", 0.2557, 0.3629, 0.5995], ["O", "2i", 0.3144, 0.8791, 0.6266], ["O", "2i", 0.3783, 0.2359, 0.0685]], "relaxed_in": "r²SCAN+U (U = 2.3 eV on Co)", "before_relaxation": {"source": "a calculated one from the Alexandria database", "space_group": "P-1", "cell": {"a": 5.092, "b": 5.134, "c": 6.948, "alpha": 106.43, "beta": 107.34, "gamma": 101.22}, "sites": [["Co", "1a", 0, 0, 0], ["Co", "1b", 0, 0, 0.5], ["H", "2i", 0.3253, 0.9622, 0.3115], ["P", "2i", 0.3157, 0.6721, 0.758], ["O", "2i", 0.08, 0.6741, 0.8555], ["O", "2i", 0.1097, 0.9169, 0.2533], ["O", "2i", 0.2609, 0.3614, 0.6067], ["O", "2i", 0.3146, 0.8732, 0.6248], ["O", "2i", 0.379, 0.2334, 0.0678]]}}, "notes_on_the_results": {"notes": ["DFT reaches this structure both by itself and after a learned potential has taken the relaxation's first steps. No distortion of lower symmetry was looked for, except any that an order of spins or orbitals brings, so the crystal may be unstable against one.", "Through its 6 O, each Co shares corners with 2 Co (Co–O–Co 132°) and 4 P. Through its 4 O, P shares corners with 4 Co.", "No other structure of this formula was found to lie lower.", "Occupations of the d shells' natural orbitals, out of 1 for each spin, with U = 2.3 eV on Co: Co1, majority 1.00, 0.99 × 2, 0.53, 0.50 and minority 0.99 × 2, 0.44, 0.32, 0.24; Co2, majority 1.00, 0.99 × 2, 0.51, 0.49 and minority 0.99 × 2, 0.41, 0.34, 0.31.", "The electrons with a U may settle in several states, and this is the lowest that a search found in this cell."]}, "run_times": {"relaxation_and_ground_state": ["The learned potential PET-OMat, first guess at the structure, which DFT may not use (16 atoms): 20 s on 4 vCPUs (AMD EPYC).", "r²SCAN+U single point, 42 runs (spin-polarised): from 4 s (16 atoms, 72 k-points) to 52 s (16 atoms, 360 k-points) on 16 vCPUs, summing to 11 min.", "r²SCAN+U single point (16 atoms, 96 k-points, light settings): 13 s on 4 vCPUs (Intel Xeon).", "r²SCAN+U search for the lowest filling of the orbitals, 4 runs (spin-polarised, light settings): from 53 s (32 atoms, 12 k-points) to 10 min (16 atoms, 18 k-points) on 4 vCPUs (Intel Xeon), summing to 20 min.", "r²SCAN+U single point, 4 runs (16 atoms, 72 k-points, spin-polarised): 18 to 35 s each on 16 vCPUs, summing to 99 s.", "r²SCAN+U relaxation, 6 runs (spin-polarised): from 25 s (32 atoms, 72 k-points, 7 steps) to 3.0 min (16 atoms, 144 k-points, 13 steps) on 16 vCPUs, summing to 9.6 min.", "r²SCAN+U single point with band energies, 3 runs (32 atoms, 144 k-points, spin-polarised): from 17 s (bands at 15 k-points) to 2.4 min (bands at 269 k-points) on 16 vCPUs, summing to 3.4 min.", "Together these used 8.2 vCPU-hours."]}}